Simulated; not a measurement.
{"formula": "Y6Sc2Al", "space_group": "P4_2/mnm", "property": "altermagnetism and spin splitting", "method": {"name": "r²SCAN", "program": "The DFT code and BoltzTraP2 26.3.1", "known_error": "Its classing of a given order agreed with a second analysis for all 137 antiferromagnets in our tests, and r²SCAN overstated the largest splitting by 40% in the one metal that we set against photoemission (Yang et al., arXiv:2405.12575)."}, "notes": ["The remaining notes are on the crystal's structure and ground state.", "r²SCAN can give a metal moments that are too large, or that the real one lacks, and can choose the wrong order."], "values": {"is_altermagnet": true, "largest_spin_moment_within_a_sphere_μB": 0.54, "wave_type": "d", "mean_splitting_in_the_top_1_eV_of_filled_states_eV": 0.026, "mean_splitting_in_the_bottom_1_eV_of_empty_states_eV": 0.023, "largest_splitting_in_those_filled_states_eV": 0.209, "largest_spin_polarisation_of_a_current_percent": 13, "is_clearly_below_other_sorts_of_order": null, "best_other_order_less_best_altermagnet_meV_per_magnetic_atom": 11}, "structure": {"cell": {"a": 9.998, "c": 5.309}, "sites": [["Y", "4f", 0.379, 0.379, 0], ["Y", "8i", 0.0385, 0.3109, 0], ["Sc", "4g", 0.2864, 0.7136, 0], ["Al", "2a", 0, 0, 0]], "relaxed_in": "r²SCAN", "starting_structure": "a calculated one from the Alexandria database"}, "ground_state": {"method": "r²SCAN", "program": "dft", "energy_above_hull_meV_per_atom": 87, "magnetic_order": "antiferromagnetic"}, "notes_on_the_results": {"notes": ["In the calculated order, spins are parallel out to 5.31 Å, and opposed in all of the Sc–Sc pairs at 5.71 Å and in none at 6.04 Å. The real crystal's pattern can be another.", "It is an altermagnet, of d-wave type. No translation or inversion takes one spin's atoms to the other's, but a fourfold screw rotation does. So the two spins' bands are split, with a sign that changes across two surfaces through Γ. Of the orders that were searched, the best that isn't an altermagnet lies 20 meV per Sc higher. That compares the best order of each sort on the structure and k-points of the search's rougher runs, and so leaves out what each gains by relaxing. An order that alternates from cell to cell is no altermagnet. For each of the 5 distinct ways to double the cell, the one that is most like this order was also run, with no atom moved from this order's own relaxed structure. The lowest of those, which alternates across the (100) planes, lies 11 meV per Sc higher. The energy that is given for the best other order counts the lowest of the doubled cells too.", "The splittings leave out spin–orbit coupling, and are between each band and the same band of the other spin at its k-point. A mean splitting is over a mesh of 251 k-points that is skewed to keep off the planes where symmetry allows no splitting. The largest splitting found in the top 1 eV of the filled states is 0.21 eV, between −0.70 and −0.49 eV from the Fermi level, at a point near k = (0.3, 0.28, 0.41). Bands are paired in order of energy, which understates a splitting where they cross. By BoltzTraP2, at 300 K and with one relaxation time for both spins, a current is polarised by up to 13%, one way along [1 1 0] and the other way along [1 −1 0]. Here k is in the reciprocal axes of the conventional cell."]}, "run_times": {"this_property": ["r²SCAN single point with band energies (18 atoms, 180 k-points, bands at 125 k-points, spin-polarised): 53 s on 16 vCPUs (AMD EPYC).", "BoltzTraP2, band interpolation and Boltzmann transport for one spin (18 atoms, 16 bands, 81 irreducible k-points): 2 s on 16 vCPUs (Intel Xeon).", "r²SCAN single point, 9 runs (spin-polarised): from 26 s (18 atoms, 96 k-points) to 5.2 min (36 atoms, 48 k-points) on 16 vCPUs, summing to 14 min.", "Together these used 3.9 vCPU-hours."]}}